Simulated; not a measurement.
{"material": "amorphous SiO₂/largely crystalline HfO₂ with an oxide layer of 75% Th and 25% Mg", "family": "dipole layers between amorphous silica and largely crystalline hafnia", "design": {"dopant": "Th", "codopant": "Mg", "share": 25}, "added_cations_1e14_per_cm2": {"Mg": 1.81, "Th": 5.44}, "method": "Learned potentials made this structure. NEP89 quenched the two films, and PET-MAD relaxed them, and then, with every mass set to 25 u, melted the middle of the stack at 5000 K, held it at 3200 K for 4.5 ps, cooled it to 1400 K in 9 ps and then to 100 K, and relaxed it. r²SCAN at 500 eV (PAW, Γ point, dipole correction) then relaxed it for up to 12 steps, towards 0.12 eV/Å. Atoms tagged 0 stayed where the potentials put them, and those tagged 2 moved as one body. The undoped stacks' and crystalline oxides' values were calculated beforehand in the DFT code, with the same PAW files. A threshold shift is the vacuum step of a blank, which is the same stack with a layer of HfO₂, less this stack's.", "check_against_measurements": "This method missed its check: for six elements, differences between mean shifts were 0.32 V off, where 0.25 was allowed and predicting no change gives 0.44. That supports a large change's direction, and not its size. The other quantities are unchecked. No measured shift was compared for Th.", "limits": "There is no silicon channel, gate metal or fixed charge, and the layer was put at the interface by hand. The potentials have no explicit long-range electrostatics. PET-MAD's energies favour large dipoles more than r²SCAN's do, so it probably exaggerates differences between layers. The slab's free faces can set its gap. The melt's height is fixed by an assumed volume for each oxide, which the added thickness mostly repeats.", "note": "This is one small glass. Its step scatters from glass to glass by 0.6 to 1.2 V, depending on the layer, so only the mean of many is a prediction. A state's shares are as the DFT code divides it among the atoms, and another division would give other shares.", "zero_of_the_shifts": "The blank only adds HfO₂ to HfO₂, which should shift nothing, yet its vacuum step lies 0.26 ± 0.05 V from that of the stack with no layer, for an unknown cause. So the zero of these shifts is unsure by about that much, and those from the blank were mostly more negative than the measured ones.", "threshold_shift_of_all_cells_V": {"mean": -0.426, "standard_error": 0.066, "cells": 126, "mean_from_the_stack_with_no_layer": -0.151}, "r2SCAN": {"vacuum_step_hafnia_less_silica_eV": -1.752, "slab_gap_eV": 4.013, "highest_filled_state_shares": {"O": 0.95, "Si": 0.03, "Hf": 0.0, "Th": 0.02, "Mg": 0.0}, "lowest_empty_state_shares": {"O": 0.43, "Si": 0.0, "Hf": 0.55, "Th": 0.02, "Mg": 0.0}, "threshold_shift_V": 0.135, "largest_force_left_eV_per_angstrom": 0.11, "dopants": {"Mg": {"effective_coordination_number": 3.86, "oxygen_bond_angstrom": 2.039, "share_of_its_oxygens_on_Si": 0.56, "share_of_its_oxygens_on_Hf": 0.67}, "Th": {"effective_coordination_number": 6.2, "oxygen_bond_angstrom": 2.35, "share_of_its_oxygens_on_Si": 0.25, "share_of_its_oxygens_on_Hf": 0.79}}, "Si_O_Si_bridges": 43, "oxygens_on_one_Si": 10, "O_O_bonds": 0}, "structure_from_the_learned_potentials": {"cell_angstrom": [10.5, 10.5, 29.0], "elements": "O O O O Si O Si O O O O O Si O O Si Si Si O Si Si O O O Si O Si O O Si O O O Si O O O O O Si Si O O Si O O O O O Si Si O O O O O O Si Si O Si O O O Si Si O O Si O O Si O O Hf Hf O O O O O O O O O Hf Hf O Hf O Hf Hf Hf Hf O O Hf O Hf O O O O O O O O Hf Hf O Hf Hf Hf O O O Hf O O O O O O Hf O Hf O O O O O O Hf Hf O O O Hf O O O O Hf Hf O O Th O O Mg O O O Th O O O Th O O Mg O Th O Th Th", "tags": "1011000011011110101110010000111011011111000100010111010000001110010100101121121211222112121112222122121112122222112222212112111112122121111222121111111111111111111111", "positions_angstrom": [[6.704, 9.987, 13.683], [8.443, 6.073, 7.772], [8.617, 3.568, 11.672], [10.213, 8.253, 14.973], [9.724, 2.888, 8.253], [2.887, 0.908, 7.957], [4.263, 3.494, 6.925], [10.034, 6.24, 5.762], [0.828, 8.88, 10.127], [2.296, 1.042, 18.923], [4.219, 4.968, 6.258], [2.204, 7.893, 12.52], [3.435, 1.834, 9.193], [5.709, 7.024, 10.011], [3.804, 5.846, 12.996], [7.697, 0.242, 5.783], [4.415, 4.874, 11.872], [8.454, 5.959, 6.138], [3.34, 8.114, 10.222], [3.421, 7.335, 13.442], [6.802, 6.551, 11.116], [3.634, 6.554, 8.12], [2.22, 6.694, 5.956], [8.701, 7.429, 17.347], [1.938, 1.7, 6.871], [7.77, 4.581, 5.548], [6.352, 8.117, 6.042], [4.83, 7.526, 5.898], [7.516, 4.016, 9.379], [5.912, 0.591, 10.474], [8.234, 6.215, 10.397], [3.028, 2.708, 6.169], [8.916, 8.829, 8.962], [8.603, 5.232, 9.125], [8.655, 2.882, 7.065], [9.186, 1.994, 9.51], [6.113, 5.207, 11.882], [9.478, 1.396, 12.782], [2.51, 2.135, 10.453], [8.05, 2.803, 10.342], [7.491, 9.409, 8.426], [9.236, 10.458, 5.339], [0.541, 7.594, 7.856], [2.164, 8.83, 11.117], [6.641, 9.567, 5.31], [3.904, 3.24, 8.517], [10.012, 4.357, 8.888], [6.731, 9.867, 9.806], [6.643, 8.289, 7.625], [4.104, 6.8, 9.655], [9.547, 3.003, 12.907], [5.711, 4.745, 14.951], [7.672, 0.173, 7.417], [2.376, 10.285, 11.698], [0.144, 10.117, 7.624], [0.609, 8.67, 5.455], [5.844, 3.1, 6.754], [0.024, 8.908, 8.704], [0.727, 7.261, 6.256], [7.322, 1.73, 5.23], [6.415, 8.361, 13.645], [4.172, 3.378, 12.308], [3.799, 5.422, 10.474], [1.306, 0.767, 5.699], [0.179, 10.134, 5.994], [5.726, 0.819, 13.427], [0.671, 2.4, 7.672], [0.618, 3.365, 13.098], [3.73, 6.478, 6.522], [7.495, 7.1, 5.496], [4.771, 0.981, 9.472], [7.357, 3.101, 6.137], [4.551, 5.467, 20.085], [0.547, 6.903, 18.426], [7.37, 6.906, 23.342], [0.36, 3.419, 19.235], [9.956, 1.788, 15.703], [8.517, 1.657, 23.769], [7.571, 1.716, 20.282], [8.844, 3.408, 21.956], [3.058, 9.561, 16.998], [8.922, 3.181, 18.32], [3.267, 5.153, 23.767], [0.87, 3.404, 21.764], [0.83, 8.656, 23.722], [6.746, 0.051, 19.77], [0.435, 3.741, 15.325], [8.519, 8.655, 23.77], [7.637, 3.631, 19.843], [6.118, 3.409, 21.757], [4.61, 6.08, 16.219], [5.091, 2.812, 15.568], [9.174, 7.026, 19.277], [7.37, 3.406, 23.343], [3.273, 8.66, 23.766], [6.077, 8.658, 23.711], [4.709, 8.659, 22.236], [8.105, 10.278, 15.934], [9.961, 8.657, 22.247], [3.272, 1.657, 23.765], [8.251, 0.044, 18.361], [3.589, 3.406, 21.948], [4.093, 1.786, 17.064], [8.914, 3.85, 14.172], [4.718, 8.544, 20.079], [3.593, 6.907, 21.956], [2.28, 2.928, 14.967], [4.709, 1.658, 22.236], [7.372, 10.405, 23.343], [0.828, 1.658, 23.724], [9.96, 1.658, 22.248], [2.122, 3.405, 23.346], [0.618, 10.293, 19.475], [9.975, 8.683, 20.154], [8.842, 6.91, 21.951], [6.072, 5.157, 23.714], [2.122, 6.906, 23.347], [6.119, 6.905, 21.755], [0.871, 6.909, 21.762], [6.756, 2.305, 16.42], [3.592, 10.409, 21.949], [0.169, 5.639, 15.71], [6.472, 2.21, 13.733], [2.127, 10.406, 23.348], [2.112, 4.39, 19.49], [5.913, 6.914, 19.502], [4.804, 8.215, 13.468], [2.193, 8.982, 19.579], [4.849, 1.137, 19.936], [0.825, 5.161, 23.715], [4.158, 4.304, 16.869], [8.515, 5.159, 23.766], [4.706, 5.156, 22.238], [7.288, 8.9, 17.189], [6.076, 1.659, 23.71], [5.866, 7.104, 17.449], [7.537, 5.76, 19.65], [8.423, 1.579, 17.044], [7.39, 8.397, 19.405], [8.845, 10.406, 21.957], [0.871, 10.406, 21.767], [6.12, 10.406, 21.757], [3.78, 10.057, 18.81], [9.956, 5.16, 22.242], [7.09, 7.626, 12.321], [3.133, 7.114, 15.041], [1.997, 1.069, 16.416], [4.37, 1.1, 14.329], [6.082, 3.6, 18.773], [9.025, 6.781, 15.499], [1.327, 0.185, 14.41], [0.954, 3.17, 17.324], [6.892, 1.832, 10.775], [1.368, 7.896, 16.532], [0.434, 10.0, 17.493], [9.914, 5.07, 20.082], [7.106, 7.771, 15.006], [2.496, 1.792, 12.658], [3.169, 6.724, 17.624], [5.202, 0.422, 11.929], [6.981, 4.077, 13.51], [5.734, 9.975, 18.018], [2.38, 6.636, 19.732], [10.384, 1.64, 20.069], [9.664, 10.287, 14.296], [3.99, 3.162, 18.905]]}, "structure_after_r2SCAN": {"cell_angstrom": [10.5, 10.5, 29.0], "elements": "O O O O Si O Si O O O O O Si O O Si Si Si O Si Si O O O Si O Si O O Si O O O Si O O O O O Si Si O O Si O O O O O Si Si O O O O O O Si Si O Si O O O Si Si O O Si O O Si O O Hf Hf O O O O O O O O O Hf Hf O Hf O Hf Hf Hf Hf O O Hf O Hf O O O O O O O O Hf Hf O Hf Hf Hf O O O Hf O O O O O O Hf O Hf O O O O O O Hf Hf O O O Hf O O O O Hf Hf O O Th O O Mg O O O Th O O O Th O O Mg O Th O Th Th", "tags": "1011000011011110101110010000111011011111000100010111010000001110010100101121121211222112121112222122121112122222112222212112111112122121111222121111111111111111111111", "positions_angstrom": [[6.601, 9.741, 13.692], [8.443, 6.073, 7.772], [8.553, 3.48, 11.669], [10.193, 7.9, 14.796], [9.724, 2.888, 8.253], [2.887, 0.908, 7.957], [4.263, 3.494, 6.925], [10.034, 6.24, 5.762], [0.817, 8.821, 10.133], [2.263, 0.525, 18.776], [4.219, 4.968, 6.258], [2.159, 7.762, 12.472], [3.412, 1.838, 9.189], [5.735, 6.938, 9.968], [3.677, 5.612, 12.877], [7.697, 0.242, 5.783], [4.419, 4.71, 11.772], [8.454, 5.959, 6.138], [3.357, 7.995, 10.226], [3.342, 7.097, 13.371], [6.801, 6.445, 11.083], [3.634, 6.554, 8.12], [2.22, 6.694, 5.956], [8.714, 6.981, 17.166], [1.938, 1.7, 6.871], [7.77, 4.581, 5.548], [6.352, 8.117, 6.042], [4.83, 7.526, 5.898], [7.503, 4.0, 9.344], [5.883, 0.546, 10.443], [8.258, 6.157, 10.401], [3.028, 2.708, 6.169], [8.917, 8.833, 8.963], [8.603, 5.21, 9.11], [8.655, 2.882, 7.065], [9.17, 1.983, 9.492], [6.093, 5.111, 11.836], [9.187, 1.181, 12.707], [2.414, 2.118, 10.391], [8.004, 2.768, 10.305], [7.491, 9.409, 8.426], [9.236, 10.458, 5.339], [0.541, 7.594, 7.856], [2.183, 8.717, 11.087], [6.641, 9.567, 5.31], [3.904, 3.24, 8.517], [10.012, 4.357, 8.888], [6.722, 9.841, 9.787], [6.643, 8.289, 7.625], [4.132, 6.709, 9.64], [9.401, 2.763, 12.891], [5.613, 4.425, 14.834], [7.672, 0.173, 7.417], [2.466, 10.177, 11.6], [0.144, 10.117, 7.624], [0.609, 8.67, 5.455], [5.844, 3.1, 6.754], [0.024, 8.908, 8.704], [0.727, 7.261, 6.256], [7.322, 1.73, 5.23], [6.343, 8.126, 13.607], [4.253, 3.195, 12.175], [3.839, 5.296, 10.379], [1.306, 0.767, 5.699], [0.179, 10.134, 5.994], [5.675, 0.575, 13.385], [0.671, 2.4, 7.672], [0.494, 3.031, 13.059], [3.73, 6.478, 6.522], [7.495, 7.1, 5.496], [4.725, 0.962, 9.477], [7.357, 3.101, 6.137], [4.533, 4.912, 19.918], [0.494, 6.304, 18.314], [7.342, 6.32, 23.182], [0.347, 2.873, 19.12], [9.9, 1.431, 15.538], [8.489, 1.071, 23.61], [7.572, 1.155, 20.178], [8.816, 2.822, 21.797], [3.004, 9.148, 16.786], [8.926, 2.628, 18.196], [3.239, 4.567, 23.607], [0.842, 2.818, 21.604], [0.803, 8.07, 23.562], [6.713, -0.471, 19.614], [0.4, 3.384, 15.263], [8.491, 8.069, 23.61], [7.652, 3.075, 19.7], [6.09, 2.823, 21.597], [4.527, 5.681, 16.105], [5.098, 2.469, 15.52], [9.129, 6.49, 19.103], [7.342, 2.821, 23.183], [3.245, 8.074, 23.606], [6.049, 8.072, 23.551], [4.681, 8.073, 22.076], [8.161, 9.824, 15.772], [9.933, 8.071, 22.088], [3.244, 1.071, 23.606], [8.211, -0.472, 18.207], [3.561, 2.821, 21.789], [4.048, 1.367, 16.943], [8.814, 3.631, 14.165], [4.636, 7.966, 19.914], [3.565, 6.321, 21.797], [2.252, 2.635, 14.87], [4.681, 1.073, 22.076], [7.345, 9.819, 23.183], [0.8, 1.072, 23.564], [9.932, 1.072, 22.089], [2.094, 2.819, 23.186], [0.563, 9.773, 19.286], [9.95, 8.139, 19.987], [8.814, 6.324, 21.791], [6.044, 4.572, 23.554], [2.094, 6.321, 23.187], [6.091, 6.319, 21.595], [0.844, 6.324, 21.603], [6.752, 1.851, 16.321], [3.564, 9.823, 21.79], [0.187, 5.297, 15.608], [6.411, 1.964, 13.695], [2.099, 9.82, 23.188], [2.087, 3.868, 19.396], [5.895, 6.38, 19.331], [4.746, 7.938, 13.398], [2.124, 8.44, 19.294], [4.813, 0.586, 19.809], [0.797, 4.575, 23.555], [4.203, 3.909, 16.847], [8.487, 4.573, 23.606], [4.678, 4.57, 22.078], [7.292, 8.441, 17.015], [6.048, 1.074, 23.55], [5.837, 6.619, 17.297], [7.509, 5.216, 19.435], [8.415, 1.087, 16.881], [7.355, 7.861, 19.269], [8.817, 9.821, 21.797], [0.843, 9.82, 21.607], [6.092, 9.82, 21.597], [3.735, 9.536, 18.615], [9.928, 4.574, 22.082], [7.094, 7.511, 12.282], [3.04, 6.804, 14.946], [1.987, 0.655, 16.233], [4.305, 0.84, 14.256], [6.091, 3.008, 18.665], [9.009, 6.387, 15.266], [1.268, -0.007, 14.166], [0.949, 2.696, 17.207], [6.824, 1.817, 10.714], [1.252, 7.434, 16.436], [0.374, 9.604, 17.296], [9.845, 4.474, 19.951], [7.025, 7.456, 14.928], [2.484, 1.665, 12.576], [3.085, 6.283, 17.489], [5.205, 0.247, 11.872], [6.881, 3.831, 13.41], [5.697, 9.448, 17.859], [2.347, 6.113, 19.589], [10.351, 1.087, 19.934], [9.637, 9.955, 14.071], [3.981, 2.658, 18.819]]}, "run_times": ["melt and quench of 2 cells with the learned potential PET-MAD, 64 runs (166 atoms): 3,061 to 6,061 s each on 4 vCPUs (AMD EPYC, Intel Xeon).", "r²SCAN relaxation, 127 runs (166 atoms): 162 to 914 s each on 16 vCPUs (AMD EPYC, Intel Xeon).", "HSE06 single point, 4 runs (166 atoms): 492 to 948 s each on 16 vCPUs (AMD EPYC, Intel Xeon)."]}